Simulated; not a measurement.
{"formula": "NbSbO4", "space_group": "Pnna", "property": "Seebeck coefficient against doping and temperature", "of": {"carriers": "holes"}, "method": {"name": "Boltzmann equation at a constant relaxation time, on HSE06's bands with spin–orbit coupling, as our own script fitted them to its levels and r²SCAN's", "program": "The DFT code and BoltzTraP2 26.3.1", "known_error": "In our only tests with gaps over 1 eV in r²SCAN, on three oxides and TiCoSb, whose gaps reach 2.2 eV, it fell short of all 14 measured coefficients, typically by a third. Our checks add no k-points between the lines that a note describes, so a value can occasionally be off by several times what they show, above all where many bands cross near an edge, as in a supercell."}, "notes": ["Each mass is that of one parabolic band with as many holes and the same conductivity or Seebeck coefficient.", "The values without an axis are for grains of all orientations side by side.", "While one sign of carrier conducts, the coefficient depends on how the relaxation time changes with energy, and not on its length. The second set of values has scattering in proportion to the density of states, which in doped crystals missed measurements by more, nearly always falling short, and sometimes had the wrong sign.", "The highest power factor is sought among the dopings of 10¹⁷ to 10²¹ per cm³ that give the coefficient the carriers' own sign, and leave the Fermi level within 0.5 eV of the gap.", "Doping only moves the Fermi level in the static crystal's bands, which is crude at 10²¹ per cm³. Phonon drag and polarons are left out, and whether the crystal can be so doped or so heated isn't calculated.", "The remaining notes are on the crystal's structure and ground state.", "The gap in r²SCAN is typically 20 to 30% too narrow, by our tests."], "values": {"net_doping_per_cm3": [1e+18, 1e+19, 1e+20, 1e+21], "seebeck_coefficient_microvolt_per_K": {"300 K": [666, 468, 270, 86], "600 K": [731, 532, 334, 140], "900 K": [764, 566, 367, 169]}, "seebeck_coefficient_with_scattering_by_density_of_states_microvolt_per_K": {"300 K": [653, 455, 256, 69], "600 K": [709, 511, 312, 116], "900 K": [740, 542, 344, 146]}, "seebeck_coefficient_by_axis_microvolt_per_K": {"a": {"300 K": [661, 462, 265, 85], "600 K": [730, 531, 333, 142], "900 K": [767, 568, 370, 174]}, "b": {"300 K": [null, null, null, null], "600 K": [null, null, null, null], "900 K": [null, null, null, null]}, "c": {"300 K": [684, 486, 287, 99], "600 K": [749, 551, 352, 154], "900 K": [777, 578, 380, 177]}}, "conductivity_over_relaxation_time_1e18_per_ohm_m_s": {"300 K": [0.01, 0.1, 1.1, 12], "600 K": [0.011, 0.11, 1.1, 12], "900 K": [0.011, 0.11, 1.1, 11]}, "conductivity_over_relaxation_time_by_axis_1e18_per_ohm_m_s": {"a": {"300 K": [0.016, 0.16, 1.6, 18], "600 K": [0.017, 0.17, 1.7, 18], "900 K": [0.017, 0.17, 1.7, 17]}, "b": {"300 K": [null, null, null, null], "600 K": [null, null, null, null], "900 K": [null, null, null, null]}, "c": {"300 K": [0.0054, 0.055, 0.57, 7.5], "600 K": [0.0069, 0.069, 0.7, 7.9], "900 K": [0.0073, 0.074, 0.74, 7.7]}}, "fermi_level_below_the_valence_band_top_eV": {"300 K": [-0.14, -0.08, -0.02, 0.1], "600 K": [-0.32, -0.2, -0.08, 0.08], "900 K": [-0.52, -0.34, -0.16, 0.05]}, "conductivity_mass_in_electron_masses": {"300 K": [2.7, 2.7, 2.7, 2.4], "600 K": [2.5, 2.5, 2.5, 2.4], "900 K": [2.5, 2.5, 2.5, 2.5]}, "seebeck_mass_in_electron_masses": {"300 K": [3.8, 3.8, 3.7, 3.0], "600 K": [3.1, 3.1, 3.1, 2.8], "900 K": [2.7, 2.7, 2.7, 2.4]}, "highest_power_factor_over_relaxation_time_1e10_W_per_m_K2_s": {"300 K": 10, "600 K": 23, "900 K": 32}, "doping_at_that_power_factor_per_cm3": {"300 K": 4e+20, "600 K": 8e+20, "900 K": 9e+20}, "seebeck_coefficient_at_that_power_factor_microvolt_per_K": {"300 K": 153, "600 K": 161, "900 K": 176}, "gap_of_these_bands_eV": 3.55}, "structure": {"cell": {"a": 5.585, "b": 11.889, "c": 4.994}, "sites": [["Nb", "4d", 0.1358, 0.25, 0.25], ["Sb", "4c", 0.25, 0, 0.6929], ["O", "8e", 0.0792, 0.0949, 0.4175], ["O", "8e", 0.1537, 0.6991, 0.5078]], "relaxed_in": "r²SCAN", "starting_structure": "a calculated one from the Materials Project"}, "ground_state": {"method": "r²SCAN", "program": "dft", "energy_above_hull_meV_per_atom": 0, "magnetic_order": "none"}, "notes_on_the_results": {"notes": ["The bands are r²SCAN's, corrected by a fit to HSE06's own levels at 38 k-points. Near the edges the fit misses a point that is left out of it by about 3 meV, on average.", "The bands have a gap of 3.55 eV, against a gap of 2.81 eV in r²SCAN with spin–orbit coupling.", "Within 0.3 eV of their top, the valence bands have maxima at Γ (one valley).", "The sums count the calculated bands' states within 1.2 eV of the band edges, with BoltzTraP2's limit on the Fermi function's argument (fd._FD_XMAX) set to 60. For the second set, our script finds the mean squared velocity at each energy in bins of 0.005 meV, on up to eight randomly shifted k-meshes.", "BoltzTraP2 interpolated the bands from 756 k-points that symmetry leaves distinct, and misses further points near the edges by about 1 meV. The crystal's lattice planes lie up to 11.9 Å apart, so each k-point near a band edge was put on a line of 16 across the zone, at right angles to those planes. As a check, the sums were repeated with lines of half as many, and with a Fourier series that is smoother from one line to the next, each time with other random shifts. That changes the given tables of Seebeck coefficients and conductivities by 3% or less, with a coefficient's size taken as at least 86 μV/K and at most 500. Any that it changes by over 5%, or doesn't give, is null, as is an axis's coefficient wherever its conductivity is. So is any mass or power factor that rests on one, or itself changes by over 10%, or whose best doping isn't settled."]}, "run_times": {"this_property": ["r²SCAN+SOC single point with band energies, 8 runs (24 atoms, 24 k-points): from 9 s (bands at 2 k-points) to 55 s (bands at 53 k-points) on 16 vCPUs (AMD EPYC), summing to 4.2 min.", "Gaussian-process model of a hybrid's correction to the bands, 3 runs: 2 s each on 4 vCPUs (Intel Xeon), summing to 6 s.", "HSE06+SOC single point with band energies, 5 runs (24 atoms, 18 k-points, bands at 6 k-points, light settings): 57 to 81 s each on 32 vCPUs (AMD EPYC), summing to 5.3 min.", "r²SCAN+SOC single point with band energies, 9 runs (24 atoms, 24 k-points): from 1.7 min (bands at 66 k-points) to 3.5 min (bands at 65 k-points) on 16 vCPUs (Intel Xeon), summing to 20 min.", "BoltzTraP2, band interpolation and Boltzmann transport, 3 runs (24 atoms, 15 bands): from 14 s (413 irreducible k-points) to 20 s (756 irreducible k-points) on 4 vCPUs (AMD EPYC), summing to 52 s.", "BoltzTraP2, band interpolation and search for valleys (24 atoms, 15 bands, 171 irreducible k-points): 2 s on 4 vCPUs (AMD EPYC).", "Together these used 9.4 vCPU-hours."]}}